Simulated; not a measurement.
{"material": "amorphous Al₀.₇Ta₀.₃O₁.₃₁N₀.₃₃ on GaN", "family": "amorphous insulators on GaN and silicon carbide", "design": {"channel": "GaN", "host": "Al", "guest": "Ta", "share": 0.3, "nitrogen": 0.2}, "what": "one cell of amorphous Al₀.₇Ta₀.₃O₁.₃₁N₀.₃₃", "formula": "Al31Ta13N14O58", "method": "Quenched from the melt with the learned potential PET-MAD, which also gave the vibrations, and relaxed with its cell in r²SCAN (our DFT code). The gap with vibrations is from one snapshot, so its difference from the gap at rest is noisy. A gap is at Γ. It passes over one filled level for every 20 anions, and up to as many empty ones that are spread over fewer than ten atoms. The optical permittivity is from r²SCAN in VASP.", "check_against_measurements": {"summary": "Barriers for holes were compared with 18 photoemission values from three groups, mostly of simple oxides on GaN. A change of insulator within one group's values was 0.63 eV off, against 1.03 eV for predicting no change, but among the metal oxides alone it was hardly better than predicting no change. Barriers for electrons failed the same check (1.6 eV off, no better than no change), and oxynitrides, the interface's own dipole and the other properties are unchecked.", "properties": {"barrier for holes": {"bar": "missed, with an error in a change of 0.63 eV, where 0.5 was allowed and predicting no change gives 1.03", "least_change_taken_as_resolved": "0.65 eV"}}, "failed": {"barrier for electrons": "an error in a change of 1.63 eV, against a bar of 0.50 and 1.60 for predicting no change"}}, "known_limit": "Against 12 measured cases on GaN and SiC, ten of this method's conduction edges were within about 0.8 eV, as often high as low. MgO's was about 3 eV too low, and that of an oxide of Al and Ti 1.5 eV too high. So a change in the barrier for electrons between insulators was no better than predicting none.", "caveats": ["By our own rule, a cell is partly crystallised if its cations' strongest Bragg peak is over half a perfect crystal's. Glassy ones have 0.15 to 0.4 of it, and some lie between.", "The hybrid's gaps of these glasses can miss those of real films by about 2 eV either way. Silica's is 9.9 eV against a measured 8.9 (Afanas'ev and Stesmans, 2000), and MgO's barriers on GaN are 2.3 eV for holes and 0.1 for electrons, against a measured 1.2 and 2.8 (Supardan and colleagues, 2019)."], "quench_ps": 14.1, "partly_crystallised": false, "gap_ev": {"r2scan": 3.926, "hse06": 4.912, "dielectric_dependent_pbe0": 5.985, "dielectric_dependent_pbe0_with_vibrations": 6.107}, "cations": {"Al": {"anions_around": 4.419, "median_bond_angstrom": 1.811}, "Ta": {"anions_around": 5.846, "median_bond_angstrom": 2.013}}, "largest_force_left_ev_angstrom": 0.036, "structure_from_learned_potential": {"lattice_angstrom": [[11.265, 0.0, 0.0], [0.0, 11.265, 0.0], [0.0, 0.0, 11.265]], "sites_fractional": [["N", 0.4656, 0.6095, 0.4269], ["O", 0.3485, 0.7326, 0.5917], ["O", 0.8457, 0.0008, 0.3906], ["O", 0.5492, 0.1461, 0.8891], ["Al", 0.3014, 0.3504, 0.0009], ["Al", 0.5342, 0.8189, 0.9344], ["Al", 0.5381, 0.1921, 0.033], ["Al", 0.066, 0.5257, 0.5869], ["O", 0.3261, 0.3715, 0.6809], ["O", 0.6349, 0.1301, 0.3762], ["O", 0.0202, 0.1402, 0.0012], ["Al", 0.0773, 0.8412, 0.6548], ["Ta", 0.4356, 0.6612, 0.2652], ["O", 0.1346, 0.7076, 0.7319], ["Al", 0.4085, 0.2598, 0.5995], ["Ta", 0.9781, 0.9727, 0.8859], ["Al", 0.2431, 0.7238, 0.4758], ["O", 0.1008, 0.7849, 0.5035], ["O", 0.9562, 0.6144, 0.8703], ["Al", 0.8655, 0.5559, 0.9845], ["O", 0.7341, 0.7183, 0.76], ["Al", 0.9653, 0.0861, 0.141], ["O", 0.9369, 0.6085, 0.6213], ["Al", 0.3719, 0.6193, 0.9279], ["O", 0.0207, 0.2389, 0.1986], ["O", 0.2991, 0.7647, 0.332], ["Al", 0.5348, 0.456, 0.3806], ["O", 0.1039, 0.4622, 0.7315], ["O", 0.5006, 0.3283, 0.2768], ["O", 0.0452, 0.9887, 0.2308], ["N", 0.6945, 0.8703, 0.9664], ["O", 0.5369, 0.8901, 0.7942], ["O", 0.3479, 0.5928, 0.7634], ["Al", 0.2967, 0.9103, 0.9772], ["O", 0.3317, 0.0262, 0.8682], ["O", 0.7229, 0.8898, 0.1981], ["N", 0.18, 0.4031, 0.1005], ["O", 0.5629, 0.2256, 0.6729], ["O", 0.0887, 0.7165, 0.1358], ["Al", 0.2928, 0.9205, 0.2799], ["Al", 0.7461, 0.0086, 0.0811], ["Al", 0.7775, 0.8606, 0.351], ["O", 0.4521, 0.9033, 0.0339], ["Ta", 0.0561, 0.3083, 0.0406], ["N", 0.2203, 0.5564, 0.5105], ["O", 0.3884, 0.1857, 0.4633], ["O", 0.692, 0.7752, 0.4443], ["N", 0.8502, 0.6556, 0.1108], ["Al", 0.8018, 0.8044, 0.0783], ["O", 0.2408, 0.9072, 0.1327], ["Ta", 0.5042, 0.0584, 0.7612], ["Al", 0.084, 0.8776, 0.1093], ["Ta", 0.0346, 0.2744, 0.376], ["O", 0.6017, 0.0733, 0.1107], ["O", 0.0763, 0.0563, 0.7772], ["O", 0.8705, 0.5423, 0.3488], ["O", 0.0076, 0.9632, 0.5778], ["O", 0.1644, 0.1996, 0.6591], ["Al", 0.601, 0.3793, 0.6432], ["Al", 0.4944, 0.4056, 0.1265], ["O", 0.3455, 0.6666, 0.0995], ["Ta", 0.7601, 0.1709, 0.7296], ["O", 0.8159, 0.1176, 0.175], ["Al", 0.6224, 0.604, 0.7956], ["O", 0.1903, 0.2995, 0.8984], ["O", 0.3071, 0.5261, 0.2604], ["N", 0.4216, 0.019, 0.2672], ["O", 0.3713, 0.1144, 0.672], ["Ta", 0.0304, 0.9337, 0.4062], ["O", 0.1913, 0.3265, 0.3573], ["N", 0.9337, 0.7973, 0.3317], ["O", 0.5288, 0.6646, 0.9092], ["Al", 0.6676, 0.3919, 0.9061], ["Al", 0.0352, 0.1148, 0.6212], ["O", 0.6747, 0.5087, 0.4398], ["O", 0.5397, 0.5308, 0.2123], ["Al", 0.203, 0.479, 0.3684], ["O", 0.1933, 0.9578, 0.3915], ["N", 0.6653, 0.0246, 0.688], ["O", 0.1265, 0.9025, 0.9535], ["O", 0.3324, 0.7796, 0.887], ["Al", 0.8884, 0.6866, 0.7446], ["Al", 0.7835, 0.1339, 0.3325], ["Ta", 0.7378, 0.9023, 0.793], ["Al", 0.6159, 0.6526, 0.4927], ["Al", 0.289, 0.7624, 0.7353], ["Al", 0.1055, 0.5887, 0.8278], ["O", 0.7322, 0.5326, 0.9121], ["O", 0.2214, 0.9055, 0.6904], ["N", 0.8443, 0.2811, 0.3698], ["Ta", 0.4796, 0.1618, 0.3351], ["Al", 0.524, 0.9395, 0.1685], ["O", 0.5627, 0.6152, 0.6401], ["N", 0.9238, 0.8485, 0.7725], ["Al", 0.2365, 0.0551, 0.7435], ["N", 0.005, 0.4029, 0.4929], ["N", 0.9156, 0.9283, 0.0538], ["O", 0.4029, 0.2575, 0.0757], ["O", 0.7586, 0.2839, 0.8496], ["O", 0.0923, 0.5487, 0.2736], ["Al", 0.189, 0.3302, 0.7405], ["Ta", 0.8309, 0.4165, 0.4645], ["O", 0.5213, 0.7948, 0.2316], ["O", 0.2001, 0.5839, 0.9499], ["O", 0.0441, 0.1308, 0.4531], ["Ta", 0.2002, 0.5806, 0.1269], ["O", 0.5808, 0.4448, 0.7848], ["O", 0.6108, 0.335, 0.041], ["Ta", 0.3871, 0.5444, 0.6011], ["Ta", 0.948, 0.65, 0.2536], ["O", 0.8991, 0.1797, 0.6479], ["O", 0.4044, 0.4685, 0.9987], ["O", 0.7501, 0.3581, 0.6079], ["O", 0.9383, 0.4178, 0.014], ["N", 0.8212, 0.0504, 0.8518], ["N", 0.4811, 0.4016, 0.5327]]}, "structure_after_r2scan": {"lattice_angstrom": [[11.531, 0.021, 0.026], [0.021, 11.077, -0.006], [0.026, -0.006, 11.201]], "sites_fractional": [["N", 0.4691, 0.6117, 0.4242], ["O", 0.3442, 0.7314, 0.5886], ["O", 0.8458, 0.0004, 0.3938], ["O", 0.5497, 0.1381, 0.8936], ["Al", 0.2987, 0.3471, 0.003], ["Al", 0.5437, 0.8256, 0.936], ["Al", 0.5335, 0.1926, 0.0342], ["Al", 0.0662, 0.5237, 0.5861], ["O", 0.3255, 0.372, 0.6801], ["O", 0.6324, 0.1267, 0.3721], ["O", 0.0208, 0.1363, 0.9994], ["Al", 0.0766, 0.8392, 0.6548], ["Ta", 0.4369, 0.6659, 0.2623], ["O", 0.1345, 0.7035, 0.73], ["Al", 0.4084, 0.2591, 0.6006], ["Ta", 0.9835, 0.9686, 0.8846], ["Al", 0.2403, 0.7233, 0.4734], ["O", 0.0995, 0.7807, 0.5027], ["O", 0.9551, 0.61, 0.8672], ["Al", 0.8668, 0.5524, 0.9833], ["O", 0.7359, 0.7187, 0.7597], ["Al", 0.958, 0.0805, 0.1367], ["O", 0.936, 0.604, 0.6188], ["Al", 0.3714, 0.6244, 0.9283], ["O", 0.0134, 0.2382, 0.1973], ["O", 0.2986, 0.7664, 0.3305], ["Al", 0.5368, 0.4581, 0.3855], ["O", 0.1045, 0.4592, 0.7311], ["O", 0.5033, 0.3357, 0.2767], ["O", 0.0418, 0.9897, 0.2325], ["N", 0.6991, 0.8768, 0.971], ["O", 0.5486, 0.8944, 0.7933], ["O", 0.3485, 0.5923, 0.7638], ["Al", 0.2942, 0.912, 0.9734], ["O", 0.327, 0.032, 0.87], ["O", 0.7363, 0.8818, 0.2025], ["N", 0.1786, 0.4011, 0.1012], ["O", 0.551, 0.2269, 0.6763], ["O", 0.0922, 0.7175, 0.1414], ["Al", 0.2836, 0.9251, 0.2813], ["Al", 0.7311, 0.0036, 0.0944], ["Al", 0.7819, 0.8566, 0.3549], ["O", 0.4483, 0.9054, 0.0278], ["Ta", 0.056, 0.3049, 0.0408], ["N", 0.2212, 0.5526, 0.5099], ["O", 0.3916, 0.1904, 0.4604], ["O", 0.6935, 0.7767, 0.4496], ["N", 0.859, 0.6534, 0.1102], ["Al", 0.8114, 0.8046, 0.0782], ["O", 0.2388, 0.9137, 0.1311], ["Ta", 0.5106, 0.0627, 0.7556], ["Al", 0.0861, 0.8782, 0.1069], ["Ta", 0.0322, 0.2736, 0.3742], ["O", 0.5921, 0.0741, 0.1218], ["O", 0.0809, 0.0544, 0.7768], ["O", 0.8683, 0.5364, 0.3432], ["O", 0.006, 0.9627, 0.5789], ["O", 0.1722, 0.196, 0.6564], ["Al", 0.6008, 0.3767, 0.643], ["Al", 0.4903, 0.4106, 0.1243], ["O", 0.3434, 0.6711, 0.0976], ["Ta", 0.7749, 0.1757, 0.729], ["O", 0.8112, 0.1148, 0.1738], ["Al", 0.6208, 0.6092, 0.7945], ["O", 0.1933, 0.2961, 0.8979], ["O", 0.3096, 0.5258, 0.2594], ["N", 0.4076, 0.0268, 0.2685], ["O", 0.3747, 0.1064, 0.6671], ["Ta", 0.0277, 0.9321, 0.4068], ["O", 0.1869, 0.3211, 0.3576], ["N", 0.934, 0.7926, 0.3366], ["O", 0.5272, 0.6696, 0.9089], ["Al", 0.6673, 0.3946, 0.908], ["Al", 0.0416, 0.1147, 0.623], ["O", 0.6749, 0.5085, 0.4459], ["O", 0.5382, 0.5411, 0.2004], ["Al", 0.2067, 0.475, 0.3659], ["O", 0.1872, 0.9578, 0.3945], ["N", 0.6752, 0.0336, 0.6857], ["O", 0.1292, 0.8973, 0.9503], ["O", 0.328, 0.7807, 0.8829], ["Al", 0.8862, 0.6831, 0.7424], ["Al", 0.7803, 0.1318, 0.3337], ["Ta", 0.7444, 0.908, 0.7926], ["Al", 0.6133, 0.6561, 0.4958], ["Al", 0.2847, 0.7606, 0.7333], ["Al", 0.1026, 0.5867, 0.8297], ["O", 0.7319, 0.5357, 0.917], ["O", 0.2188, 0.904, 0.6867], ["N", 0.8444, 0.2785, 0.3721], ["Ta", 0.4806, 0.1651, 0.3323], ["Al", 0.5007, 0.9462, 0.1668], ["O", 0.558, 0.6225, 0.6424], ["N", 0.9262, 0.8445, 0.7703], ["Al", 0.2401, 0.0542, 0.7417], ["N", 0.0019, 0.4015, 0.4927], ["N", 0.9248, 0.9236, 0.0525], ["O", 0.4018, 0.2575, 0.0802], ["O", 0.7565, 0.2841, 0.8533], ["O", 0.0954, 0.5455, 0.2758], ["Al", 0.1918, 0.3284, 0.7406], ["Ta", 0.8315, 0.4154, 0.4662], ["O", 0.52, 0.804, 0.2314], ["O", 0.1985, 0.5858, 0.9498], ["O", 0.043, 0.1305, 0.4552], ["Ta", 0.2022, 0.5808, 0.1269], ["O", 0.5858, 0.4474, 0.7841], ["O", 0.6044, 0.3366, 0.0396], ["Ta", 0.3849, 0.5439, 0.6019], ["Ta", 0.9519, 0.6457, 0.2535], ["O", 0.9155, 0.1919, 0.6564], ["O", 0.3979, 0.4691, 0.9978], ["O", 0.7463, 0.3448, 0.6081], ["O", 0.94, 0.4135, 0.0119], ["N", 0.8321, 0.0506, 0.846], ["N", 0.4826, 0.4028, 0.5349]]}, "run_times": ["r²SCAN and HSE06 on the channel's crystal in our DFT code (4 atoms): 11 s on 16 vCPUs (Intel Xeon).", "melt, quench and vibrations of the glass with PET-MAD, 6 runs (116 atoms): 1,038 to 3,293 s each on 4 vCPUs (AMD EPYC, Intel Xeon).", "r²SCAN relaxation of the glass in our DFT code, 6 runs (116 atoms): 190 to 523 s each on 16 vCPUs (Intel Xeon).", "levels of the glass in our DFT code, once with HSE06 and twice with dielectric-dependent PBE0, 6 runs (116 atoms): 250 to 415 s each on 16 vCPUs (Intel Xeon).", "melt and quench of the insulator on the channel with PET-MAD, 10 runs (300 atoms): 1,375 to 2,218 s each on 16 vCPUs (AMD EPYC).", "r²SCAN relaxation of the stack in our DFT code, 10 runs (390 atoms): 388 to 850 s each on 16 vCPUs (Intel Xeon)."]}